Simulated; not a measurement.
{"formula": "Mn5Si3", "space_group": "P6_3/mcm", "property": "core-level shift in X-ray photoemission", "of": {"line": "Mn 2p", "reference": "ferromagnetic MnP, in space group 62"}, "method": {"name": "r²SCAN without spin–orbit coupling, with a core electron lifted to the Fermi level on one atom in a supercell of 96 atoms, and the valence electrons relaxed (ΔSCF). Our own script subtracts the reference crystal's result", "program": "VASP 6.6.1", "known_error": "Our only tests on magnets were ten lines of Fe, Co, Ni, NiO, Co₃Sn₂S₂, CuBi₂O₄ and VN (to which r²SCAN gives moments), of which divalent Cu's lay 1.5 eV below the measured one, and the others from 0.7 below to 0.4 above, while in ionic oxides without moments most lines were about 1 eV too high."}, "notes": ["The sites of Mn are numbered as the structure lists them, and a value without a site is the mean over its atoms.", "A positive shift is a higher binding energy than the reference's. The initial-state part is from the level's depth in the ground state, and the screening part is positive where the hole is screened less well than in the reference. Satellites, vibrations and surfaces are left out.", "The level's depth is from the crystal's own cell, and the screening part from two runs of the supercell with the same settings, with the hole and without. There the hole's atom is a species of its own, and the others may have softer PAW files.", "The reference was calculated at its measured structure.", "The remaining notes are on the crystal's structure and ground state.", "r²SCAN can give a metal moments that are too large, or that the real one lacks, and can choose the wrong order.", "r²SCAN's large moments on Mn made several metals' volumes over 5% too large in our tests."], "structure": {"cell": {"a": 6.961, "c": 4.822}, "sites": [["Mn", "4d", "1/3", "2/3", 0], ["Mn", "6g", 0.2429, 0, 0.25], ["Si", "6g", 0.5999, 0, 0.25]], "relaxed_in": "r²SCAN", "starting_structure": "a measured one from the Crystallography Open Database"}, "values": {"binding_energy_from_the_fermi_level_eV": 638.48, "binding_energy_shift_eV": -0.22, "initial_state_part_eV": -0.63, "screening_part_eV": 0.41, "binding_energy_from_the_fermi_level_by_site_eV": {"Mn1": 638.28, "Mn2": 638.62}, "binding_energy_shift_by_site_eV": {"Mn1": -0.42, "Mn2": -0.08}, "initial_state_part_by_site_eV": {"Mn1": -0.7, "Mn2": -0.58}, "screening_part_by_site_eV": {"Mn1": 0.29, "Mn2": 0.49}, "counted_from": "the Fermi level", "reference_counted_from": "the Fermi level"}, "ground_state": {"method": "r²SCAN", "program": "our DFT code", "energy_above_hull_meV_per_atom": 0, "magnetic_order": "ferromagnetic"}, "notes_on_the_results": {"notes": ["The spins were started in the crystal's ferromagnetic order. The calculated moment on Mn, if it is real, would split the line into a multiplet. That is left out, since the level is averaged over both spins, so a spectrum's tallest peak may lie elsewhere. The hole changes its atom's valence moment from 2.3 to 2.0 μB at Mn1 and from 3.3 to 2.7 μB at Mn2. A real line then has satellites, and this is the energy of its best screened part.", "In the reference, the hole changes its atom's moment from 1.9 to 0.3 μB, which is part of the screening there."]}, "run_times": {"this_property": ["VASP, r²SCAN ground state with its core levels, 2 runs (spin-polarised): 4.5 min (8 atoms, 896 k-points) and 8.1 min (16 atoms, 490 k-points) on 16 vCPUs (Intel Xeon).", "VASP, r²SCAN ΔSCF core-level binding energy from a ground state and a core-hole run, 3 runs (spin-polarised): from 39 min (32 atoms, 4×4×4 k-mesh) to 2.1 h (96 atoms, 36 k-points) on 16 vCPUs, summing to 4.6 h.", "Together these used 77 vCPU-hours.", "Its runs, timed or not, include those on its reference."]}}